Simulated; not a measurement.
{"formula": "Dy2RuB6", "space_group": "Pbam", "property": "electric field gradients and quadrupole couplings", "method": {"name": "r²SCAN", "program": "our DFT code", "known_error": "In our tests on 74 crystals, 83 quadrupole couplings of various elements lay typically 10% from the measured ones, and within 25% four times in five, though small ones can be far off."}, "notes": ["The gradients are for atoms at rest. Vzz is the tensor's principal value of largest size. A coupling is the size of eQVzz/h, for the isotope's tabulated quadrupole moment Q (Stone, IAEA, INDC(NDS)-0833, 2021). A site's number counts its element's sites in the structure's order.", "In our tests on five metals of lanthanides with 4f in the core, each relaxed in both codes, our DFT code's and VASP's gradients at atoms other than the lanthanide and Pt differed by up to a quarter, and small ones and their asymmetries by more.", "Any hyperfine field from the 4f moments of Dy is left out.", "The remaining notes are on the crystal's structure and ground state.", "Dy is calculated as trivalent, with its 4f electrons held in the core, so their moment and levels are left out. Its PAW file is pslibrary's, regenerated with an added f projector that was set by agreement with VASP."], "caution": "Some of these results are doubtful; see the notes after them.", "structure": {"cell": {"a": 9.131, "b": 11.492, "c": 3.658}, "sites": [["Dy", "4g", 0.0561, 0.1272, 0], ["Dy", "4g", 0.1771, 0.414, 0], ["Ru", "4g", 0.1378, 0.6788, 0], ["B", "4h", 0.0159, 0.2871, 0.5], ["B", "4h", 0.0539, 0.5674, 0.5], ["B", "4h", 0.1116, 0.9692, 0.5], ["B", "4h", 0.1323, 0.8143, 0.5], ["B", "4h", 0.2096, 0.2332, 0.5], ["B", "4h", 0.2472, 0.5801, 0.5]], "relaxed_in": "r²SCAN", "starting_structure": "a calculated one from the Materials Project"}, "values": {"sites": {"Dy1": {"Vzz_1e21_V_per_m2": null}, "Dy2": {"Vzz_1e21_V_per_m2": null}, "Ru": {"Vzz_1e21_V_per_m2": -3.14, "asymmetry": 0.23, "isotope": "101Ru", "quadrupole_coupling_size_MHz": 34.9, "highest_NQR_line_MHz": 10.4}, "B1": {"Vzz_1e21_V_per_m2": 0.5, "asymmetry": 0.42, "Vzz_axis": "along c", "isotope": "11B", "quadrupole_coupling_size_MHz": 0.491, "highest_NQR_line_MHz": 0.253}, "B2": {"Vzz_1e21_V_per_m2": 0.8, "asymmetry": 0.32, "Vzz_axis": "along c", "isotope": "11B", "quadrupole_coupling_size_MHz": 0.781, "highest_NQR_line_MHz": 0.397}, "B3": {"Vzz_1e21_V_per_m2": 0.95, "asymmetry": 0.04, "Vzz_axis": "at 65° to its shortest bond (to B)", "isotope": "11B", "quadrupole_coupling_size_MHz": 0.932, "highest_NQR_line_MHz": 0.466}, "B4": {"Vzz_1e21_V_per_m2": 1.05, "asymmetry": 0.47, "Vzz_axis": "along c", "isotope": "11B", "quadrupole_coupling_size_MHz": 1.03, "highest_NQR_line_MHz": 0.535}, "B5": {"Vzz_1e21_V_per_m2": 0.76, "asymmetry": 0.93, "Vzz_axis": "along c", "isotope": "11B", "quadrupole_coupling_size_MHz": 0.749, "highest_NQR_line_MHz": 0.425}, "B6": {"Vzz_1e21_V_per_m2": 0.72, "asymmetry": 0.28, "Vzz_axis": "along c", "isotope": "11B", "quadrupole_coupling_size_MHz": 0.707, "highest_NQR_line_MHz": 0.358}}}, "ground_state": {"method": "r²SCAN", "program": "our DFT code", "energy_above_hull_meV_per_atom": 0, "magnetic_order_without_4f_moments": "none"}, "notes_on_the_results": {"notes": ["In 10²¹ V/m², Vzz comes out as −3.79 (asymmetry 0.24) at Dy1 and −6.4 (asymmetry 0.25) at Dy2. That isn't given as a value, since the 4f electrons are frozen as a round shell, which leaves out their own gradient.", "By Löwdin's projections, B2's p orbital along the axis of Vzz holds 0.83 electrons, and the two across it 0.86 each on average; B3's p orbital along the axis of Vzz holds 0.76 electrons, and the two across it 0.91 each on average; B4's p orbital along the axis of Vzz holds 0.81 electrons, and the two across it 0.87 each on average. These counts move charge from anions to cations, so they compare only between sites with like neighbours, and to about 0.03 electron. In our tests an imbalance of under 0.2 electron followed the gradient poorly.", "At Ru, a coarser mesh of k-points may change the gradient by up to a quarter, or by 0.04 × 10²¹ V/m² where it is small.", "Where the asymmetry is near 1, Vzz's sign and axis say little."]}, "run_times": {"this_property": ["Our DFT code, r²SCAN single point with electric field gradients, 2 runs (36 atoms): 15 s (144 k-points) and 20 s (240 k-points) on 16 vCPUs (AMD EPYC).", "Our DFT code, r²SCAN single point (36 atoms, 240 k-points): 31 s on 16 vCPUs (AMD EPYC).", "Together these used 18 vCPU-minutes."]}}